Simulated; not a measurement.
{"formula": "CsCu(SO4)2", "space_group": "C2/m", "property": "refractive index and optical absorption", "method": {"name": "r²SCAN by independent particles, moved to HSE06's gap, without excitons, local fields, phonons or spin–orbit coupling", "program": "dft", "known_error": "We have no test on magnets, and in our tests on 54 other crystals with direct gaps over 1.2 eV, it missed the refractive index measured below the gap by 3% on average."}, "notes": ["The onsets share the error of HSE06's gap. In our tests on nine magnetic oxides of copper, HSE06's gap was always wider than the measured one, by 1.4 eV on average.", "The remaining notes are on the crystal's structure and ground state.", "r²SCAN can choose the wrong magnetic order, or give one to a crystal that really has none."], "caution": "Some of these results are doubtful; see the notes after them.", "values": {"refractive_index_at_long_wavelengths": 2.01, "electronic_permittivity": 4.05, "refractive_index_at_589_nm": 3.01, "refractive_index_at_589_nm_by_polarisation": {"at 22° from c": 2.47, "at 14° from a": 2.86, "at 6° from b": 3.69}, "birefringence_at_long_wavelengths": 0.204, "birefringence_at_589_nm": 1.218, "abbe_number": null, "onset_of_direct_absorption_at_1_per_μm_eV": 2.0, "onset_above_band_gap_eV": 0.14, "onset_of_direct_absorption_at_10_per_μm_eV": 2.11, "direct_absorption_at_589_nm_per_μm": 9.6, "efficiency_of_an_ideal_solar_cell_0.5_μm_thick_by_direct_absorption_percent": 21.7}, "structure": {"cell": {"a": 7.993, "b": 5.19, "c": 8.638, "beta": 97.65}, "sites": [["Cs", "2a", 0, 0, 0], ["Cu", "2c", 0, 0, 0.5], ["S", "4i", 0.3809, 0, 0.675], ["O", "4i", 0.2466, 0, 0.5403], ["O", "4i", 0.3213, 0, 0.8268], ["O", "8j", 0.0107, 0.2666, 0.3349]], "relaxed_in": "r²SCAN", "starting_structure": "a calculated one, made by putting other elements into a structure from the Materials Project or the Crystallography Open Database and relaxing it with the learned potential PET-OMat"}, "ground_state": {"method": "r²SCAN", "program": "dft", "energy_above_hull_meV_per_atom": 15, "magnetic_order": "antiferromagnetic"}, "notes_on_the_results": {"notes": ["Every transition is moved up by 1.09 eV, which makes the least direct gap 1.89 eV, as in HSE06. The band gap in HSE06 is 1.86 eV, and without phonons nothing is absorbed between the two.", "The transition across r²SCAN's least direct gap is forbidden or nearly so: its Kane energy 2|p|²/m is under 0.01 eV. No transition at that point up to 3.0 eV higher has a mean Kane energy of 1 eV.", "Some polarisation reaches 1 per μm at 1.98 eV, and at 2.10 eV all of them do, a spread of 0.12 eV. The first polarisation lies at 8° from b and the last at 30° from c, 86° apart.", "Up to 9 eV, the mean ε₂, smoothed by 0.1 eV, has peaks of 7.4 at 2.5 eV, 1.8 at 4.1 eV and 1.0 at 4.8 eV.", "Light of 589 nm lies above the direct gap, so the index there is the real part of a complex one, which we haven't tested and which can change fast with the wavelength. The mean index doesn't rise from 656 nm to 486, where it is 2.51 and 2.25, so it has no Abbe number.", "The mean indices, the absorption, its onsets and the efficiency are from n and k averaged over the three principal polarisations, whose permittivities are the eigenvalues of the complex tensor. The electronic permittivity is the mean of those eigenvalues in the static limit, and so needn't be the mean index squared. At 589 nm the three polarisations have indices of 2.48, 2.86 and 3.68, and coefficients 4πk/λ of 2.6, 1.8 and 24 per μm. The principal polarisations aren't all linear here, so their indices differ from those of linear ones, which give the birefringence. The onsets that are given for single polarisations are for linear ones, which needn't be these. Where the polarisations differ much, a real film or powder can be far from their mean, depending on its grains' size and orientation.", "Sunlight (AM1.5G) offers 17.9 mA/cm² above the band gap of 1.86 eV, of which a film 500 nm thick on a mirror, with no reflection at its front, absorbs 15.1. With only the radiative loss of a perfect absorber with that gap, a film's efficiency would be 21.7%. That is as uncertain as the absorption near the edge.", "The shift exceeds the gap that it corrects, so the strength of the absorption near the edge is uncertain. Where that absorption is strong, the index is uncertain too, even at long wavelengths. In a magnet one shift for all transitions is crude, and those within an ion's own shell, which colour many such crystals, are missing. Its magnetic order, with its orbitals, has less symmetry than the given structure, and so adds to any difference between polarisations. Domains, or warmth, would average that part out. Local fields, which are strong in a molecule or a molecular ion, would lower the index most along its bonds, and can halve the birefringence.", "The remaining notes are on the crystal's structure and ground state.", "Without a U, the gap in r²SCAN of a compound with moments on an open d shell can be several times too narrow."]}, "run_times": {"this_property": ["HSE06 single point with band energies (24 atoms, 24 k-points, bands at 6 k-points, spin-polarised): 82 s on 16 vCPUs (Intel Xeon).", "r²SCAN single point with independent-particle optics (24 atoms, 128 k-points, 163 bands, k·p interpolation between the k-points, spin-polarised): 2.1 min on 16 vCPUs (Intel Xeon).", "r²SCAN single point with independent-particle optics (24 atoms, 128 k-points, 1 k-point for the optics, 32 empty bands, spin-polarised): 40 s on 16 vCPUs (AMD EPYC).", "Together these used 67 vCPU-minutes."]}}